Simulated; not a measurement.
{"formula": "K2CaMgSb2", "space_group": "P-4m2", "property": "relaxed structure and formation energy", "method": {"name": "r²SCAN+rVV10", "program": "dft"}, "notes": ["A learned potential took the relaxation's first steps, and DFT finished it. No distortion of lower symmetry was looked for, except any that an order of spins or orbitals brings, so the crystal may be unstable against one.", "The values with spin–orbit coupling rest on a further run, with no atom moved. All the others leave it out.", "The hull is built from a list of measured and predicted phases of these elements, in the same method. Most of those were relaxed by a learned potential and then loosely by DFT, which in a few left the potential's cell as it was.", "The formation energy is relative to bcc K, fcc Ca, hcp Mg and rhombohedral Sb.", "Our list of phases has no other structure of this formula, so none was compared.", "The gap in r²SCAN+rVV10 is typically 20 to 30% too narrow, by our tests.", "With spin–orbit coupling a gap in r²SCAN+rVV10 is usually too narrow, so it needn't be nearer the real one than the gap without."], "structure": {"cell": {"a": 5.021, "c": 8.243}, "sites": [["K", "2g", 0, 0.5, 0.3586], ["Ca", "1a", 0, 0, 0], ["Mg", "1b", 0.5, 0.5, 0], ["Sb", "2g", 0, 0.5, 0.7927]], "relaxed_in": "r²SCAN+rVV10", "before_relaxation": {"source": "a calculated one from the Open Quantum Materials Database", "space_group": "P-4m2", "cell": {"a": 5.054, "c": 8.39}, "sites": [["K", "2g", 0, 0.5, 0.3594], ["Ca", "1a", 0, 0, 0], ["Mg", "1b", 0.5, 0.5, 0], ["Sb", "2g", 0, 0.5, 0.7927]]}}, "values": {"formation_energy_eV_per_atom": -0.852, "energy_above_hull_meV_per_atom": 12, "cohesive_energy_eV_per_atom": 2.76, "band_gap_eV": 1.81, "gap_is_direct": true, "least_direct_gap_eV": 1.81, "density_g_per_cm3": 3.09, "volume_Å3_per_atom": 34.63, "magnetic_order": "none", "formation_energy_with_spin_orbit_eV_per_atom": -0.852, "band_gap_with_spin_orbit_eV": 1.66, "least_direct_gap_with_spin_orbit_eV": 1.66, "dimensions_of_bonding": 3, "is_polar": false, "nearest_neighbours_Å": {"Ca–Sb": 3.04, "Mg–Sb": 3.04, "K–Sb": 3.58}, "neighbours": {"K": "5 Sb (1 at 3.58 and 4 at 3.76 Å), 2 Ca at 3.88 Å, 2 Mg at 3.88 Å and 4 K at 4.25 Å", "Ca": "4 Sb at 3.04 Å, 4 Mg at 3.55 Å and 4 K at 3.88 Å", "Mg": "4 Sb at 3.04 Å, 4 Ca at 3.55 Å and 4 K at 3.88 Å", "Sb": "2 Ca at 3.04 Å, 2 Mg at 3.04 Å and 5 K (1 at 3.58 and 4 at 3.76 Å)"}, "lowest_mixture_of_other_formulas": [{"formula": "KCaSb", "space_group": "Pnma", "share_of_atoms": 0.5, "formation_energy_eV_per_atom": -0.986, "structure_is_from": "our own calculations"}, {"formula": "KMgSb", "space_group": "P4/nmm", "share_of_atoms": 0.5, "formation_energy_eV_per_atom": -0.742, "structure_is_from": "the Materials Project"}], "energy_above_that_mixture_meV_per_atom": 12}, "notes_on_the_results": {"notes": ["No moments survive from a start with parallel spins.", "The band gap is direct, at Γ. The valence bands are as high at Z, to within 0.01 eV."], "on_the_method": {"known_error": "On compounds with a large volume per atom in our tests, it missed measured formation enthalpies by 0.06 eV per atom and volumes by 1.7% on average. Its competing phases and elements may have used any of our builds. Put on one zero, their energies agreed within 0.13 meV per atom in nine of ten, but about one magnetic run in fifty ended in another state."}}, "run_times": {"relaxation_and_ground_state": ["The learned potential PET-MAD, first guess at the structure, which DFT may not use (6 atoms): 16 s on 4 vCPUs (AMD EPYC).", "r²SCAN+rVV10 single point, 3 runs (6 atoms): from 7 s (36 k-points) to 13 s (75 k-points, spin-polarised) on 4 vCPUs (Intel Xeon), summing to 32 s.", "r²SCAN+rVV10 relaxation (6 atoms, 75 k-points, 6 steps): 18 s on 4 vCPUs (Intel Xeon).", "r²SCAN+rVV10 single point with band energies, 4 runs (6 atoms, 75 k-points): from 9 s (bands at 14 k-points) to 14 s (bands at 40 k-points) on 4 vCPUs (Intel Xeon), summing to 45 s.", "r²SCAN+rVV10+SOC single point with band energies (6 atoms, 36 k-points, bands at 10 k-points): 18 s on 4 vCPUs (Intel Xeon).", "r²SCAN+rVV10+SOC single point with band energies (6 atoms, 36 k-points, with a search for the band edges over many further k-points): 10 s on 16 vCPUs (Intel Xeon).", "Together these used 11 vCPU-minutes."]}}